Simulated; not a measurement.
{"formula": "CsOs2O6", "space_group": "Fd-3m", "property": "magnetic order and moments", "units": {"net spin moment": "μB per formula unit", "spin moment of Os": "μB"}, "notes": ["An atom's calculated moment is the spin within a sphere whose radius is about 0.4 of its shortest bond. That isn't what is measured: in an ionic crystal it leaves out part of the ion's spin, a tenth in one test. So no difference from a measured moment is worked out.", "A hybrid's magnetic order is among a few collinear orders from r²SCAN's search.", "A ground state's net spin moment is of the spins alone.", "A ground state's spin moment of Os is of the spin within an atomic sphere.", "A ground state's magnetic order is among collinear orders.", "The starting structure is a calculated one from the Materials Project, with 18 atoms in the primitive cell.", "Each ground state has the lowest of a few collinear magnetic orders, which needn't be the real crystal's.", "A method without structure_from relaxed the crystal itself. Its time sums all of its runs on this crystal, with any search of magnetic orders. A method with structure_from starts from that ground state, whose runs its time leaves out, and so does one with relaxed_again_from, which then relaxes the crystal by its own method. Runs on elements and free atoms, which many crystals share, are mostly left out too. Machines differ, so like runs' times can differ severalfold. K-points are counted before symmetry."], "notes_on_several_methods": [{"methods": ["LAK", "r²SCAN", "r²SCAN+D3", "r²SCAN+D4", "r²SCAN+rVV10", "SCAN"], "note": "The ground state's runs didn't search the filling of the open d or f shell, so a state of lower energy, perhaps with a gap, may have been missed."}], "calculated": {"the local density approximation": [{"method": "LDA", "program": "our DFT code", "values": {"magnetic order": "none", "net spin moment": 0.0, "spin moment of Os": 0.0}, "vCPU_hours": 0.38, "longest_run": "Our DFT code, LDA single point (36 atoms, 32 k-points, spin-polarised, light settings): 63 s on 4 vCPUs (Intel Xeon)"}], "GGAs": [{"method": "AM05", "program": "VASP 6.6.1", "values": {"magnetic order": "none", "net spin moment": 0.0, "spin moment of Os": 0.0}}, {"method": "BLYP", "program": "our DFT code", "values": {"magnetic order": "none", "net spin moment": 0.0, "spin moment of Os": 0.0}, "vCPU_hours": 0.22, "longest_run": "Our DFT code, BLYP relaxation (18 atoms, 6×6×6 k-mesh, 5 steps): 33 s on 4 vCPUs (Intel Xeon)"}, {"method": "PBE", "program": "our DFT code", "values": {"magnetic order": "none", "net spin moment": 0.0, "spin moment of Os": 0.0}, "vCPU_hours": 0.17, "longest_run": "Our DFT code, PBE relaxation (18 atoms, 6×6×6 k-mesh, 5 steps): 33 s on 4 vCPUs (Intel Xeon)"}, {"method": "PBEsol", "program": "our DFT code", "values": {"magnetic order": "none", "net spin moment": 0.0, "spin moment of Os": 0.0}, "vCPU_hours": 0.4, "longest_run": "Our DFT code, PBEsol single point (36 atoms, 32 k-points, spin-polarised, light settings): 69 s on 4 vCPUs (Intel Xeon)"}, {"method": "revPBE", "program": "our DFT code", "values": {"magnetic order": "none", "net spin moment": 0.0, "spin moment of Os": 0.0}, "vCPU_hours": 0.19, "longest_run": "Our DFT code, revPBE relaxation (18 atoms, 6×6×6 k-mesh, 5 steps): 34 s on 4 vCPUs (Intel Xeon)"}, {"method": "RPBE", "program": "our DFT code", "values": {"magnetic order": "none", "net spin moment": 0.0, "spin moment of Os": 0.0}, "vCPU_hours": 0.24, "longest_run": "Our DFT code, RPBE relaxation (18 atoms, 6×6×6 k-mesh, 5 steps): 32 s on 4 vCPUs (Intel Xeon)"}], "GGAs with dispersion forces": [{"method": "BEEF-vdW", "program": "VASP 6.6.1", "values": {"magnetic order": "none", "net spin moment": 0.0, "spin moment of Os": 0.0}}, {"method": "optB86b-vdW", "program": "VASP 6.6.1", "values": {"magnetic order": "none", "net spin moment": 0.0, "spin moment of Os": 0.0}}, {"method": "optB88-vdW", "program": "VASP 6.6.1", "values": {"magnetic order": "none", "net spin moment": 0.0, "spin moment of Os": 0.0}}, {"method": "PBE+D3", "program": "our DFT code", "values": {"magnetic order": "none", "net spin moment": 0.0, "spin moment of Os": 0.0}, "vCPU_hours": 0.28, "longest_run": "Our DFT code, PBE+D3 single point (36 atoms, 32 k-points, spin-polarised, light settings): 57 s on 4 vCPUs (Intel Xeon)"}, {"method": "rev-vdW-DF2", "program": "VASP 6.6.1", "values": {"magnetic order": "none", "net spin moment": 0.0, "spin moment of Os": 0.0}}, {"method": "revPBE+D3", "program": "our DFT code", "values": {"magnetic order": "none", "net spin moment": 0.0, "spin moment of Os": 0.0}, "vCPU_hours": 0.28, "longest_run": "Our DFT code, revPBE+D3 single point (36 atoms, 32 k-points, spin-polarised, light settings): 57 s on 4 vCPUs (Intel Xeon)"}, {"method": "rVV10", "program": "VASP 6.6.1", "values": {"magnetic order": "none", "net spin moment": 0.0, "spin moment of Os": 0.0}}, {"method": "vdW-DF-cx", "program": "VASP 6.6.1", "values": {"magnetic order": "none", "net spin moment": 0.0, "spin moment of Os": 0.0}}, {"method": "vdW-DF2", "program": "VASP 6.6.1", "values": {"magnetic order": "none", "net spin moment": 0.0, "spin moment of Os": 0.0}}, {"method": "vdW-DF3-opt2", "program": "VASP 6.6.1", "values": {"magnetic order": "none", "net spin moment": 0.0, "spin moment of Os": 0.0}}], "meta-GGAs": [{"method": "LAK", "program": "VASP 6.6.1", "qualified_as": {"magnetic order": "undecided", "net spin moment": "in its own antiferromagnetic order"}, "caution": "Some of these results are doubtful; see the notes after them.", "values": {"magnetic order": "antiferromagnetic", "net spin moment": 0.0, "spin moment of Os": 1.05}, "notes_on_the_results": {"notes": ["This order drops a symmetry axis through the Os ions, whose partly filled d level can then take a filling of its orbitals that parallel spins may have missed. So its difference from parallel spins may not be a coupling of the spins and isn't counted as one, and the order is in doubt."]}}, {"method": "MS2", "program": "VASP 6.6.1", "values": {"magnetic order": "none", "net spin moment": 0.0, "spin moment of Os": 0.0}}, {"method": "revTPSS", "program": "VASP 6.6.1", "values": {"magnetic order": "none", "net spin moment": 0.0, "spin moment of Os": 0.0}}, {"method": "r²SCAN", "program": "our DFT code", "qualified_as": {"net spin moment": "in its own antiferromagnetic order"}, "values": {"magnetic order": "antiferromagnetic", "net spin moment": 0.0, "spin moment of Os": 0.65}, "vCPU_hours": 1.8, "longest_run": "Our DFT code, r²SCAN single point with band energies (36 atoms, 245 k-points, bands at 66 k-points, spin-polarised): 72 s on 16 vCPUs (AMD EPYC)"}, {"method": "r²SCAN", "program": "VASP 6.6.1", "qualified_as": {"net spin moment": "in its own antiferromagnetic order"}, "values": {"magnetic order": "antiferromagnetic", "net spin moment": 0.0, "spin moment of Os": 0.69}}, {"method": "r²SCAN+D3", "program": "our DFT code", "qualified_as": {"net spin moment": "in its own antiferromagnetic order"}, "values": {"magnetic order": "antiferromagnetic", "net spin moment": 0.0, "spin moment of Os": 0.64}, "vCPU_hours": 1.6, "longest_run": "Our DFT code, r²SCAN+D3 single point with band energies (36 atoms, 245 k-points, bands at 66 k-points, spin-polarised): 74 s on 16 vCPUs (AMD EPYC)"}, {"method": "r²SCAN+D4", "program": "our DFT code", "qualified_as": {"net spin moment": "in its own antiferromagnetic order"}, "values": {"magnetic order": "antiferromagnetic", "net spin moment": 0.0, "spin moment of Os": 0.65}, "vCPU_hours": 1.8, "longest_run": "Our DFT code, r²SCAN+D4 single point with band energies (36 atoms, 245 k-points, bands at 23 k-points, spin-polarised): 81 s on 16 vCPUs (Intel Xeon)"}, {"method": "r²SCAN+rVV10", "program": "our DFT code", "qualified_as": {"net spin moment": "in its own antiferromagnetic order"}, "values": {"magnetic order": "antiferromagnetic", "net spin moment": 0.0, "spin moment of Os": 0.64}, "vCPU_hours": 2.0, "longest_run": "Our DFT code, r²SCAN+rVV10 single point with band energies (36 atoms, 245 k-points, bands at 66 k-points, spin-polarised): 94 s on 16 vCPUs (AMD EPYC)"}, {"method": "SCAN", "program": "VASP 6.6.1", "qualified_as": {"net spin moment": "in its own antiferromagnetic order"}, "values": {"magnetic order": "antiferromagnetic", "net spin moment": 0.0, "spin moment of Os": 0.6}}], "hybrid functionals": [{"method": "B3LYP", "program": "our DFT code", "qualified_as": {"magnetic order": "undecided", "net spin moment": "in its own antiferromagnetic order"}, "values": {"magnetic order": "antiferromagnetic", "net spin moment": 0.0, "spin moment of Os": 0.91}, "vCPU_hours": 67, "longest_run": "Our DFT code, B3LYP relaxation (36 atoms, 16 k-points, spin-polarised, 5 steps): 34 min on 32 vCPUs (Intel Xeon)"}, {"method": "HSE06", "program": "our DFT code", "qualified_as": {"magnetic order": "undecided"}, "values": {"magnetic order": "ferrimagnetic", "net spin moment": 0.28, "spin moment of Os": 1.05}, "vCPU_hours": 85, "longest_run": "Our DFT code, HSE06 single point (36 atoms, 16 k-points, spin-polarised): 44 min on 32 vCPUs (Intel Xeon)"}, {"method": "HSE06+D3", "program": "our DFT code", "qualified_as": {"magnetic order": "undecided"}, "values": {"magnetic order": "ferrimagnetic", "net spin moment": 0.3, "spin moment of Os": 1.04}, "vCPU_hours": 89, "longest_run": "Our DFT code, HSE06+D3 single point (36 atoms, 16 k-points, spin-polarised): 36 min on 32 vCPUs (Intel Xeon)"}, {"method": "HSEsol", "program": "our DFT code", "qualified_as": {"magnetic order": "undecided"}, "values": {"magnetic order": "ferrimagnetic", "net spin moment": 0.31, "spin moment of Os": 1.0}, "vCPU_hours": 120, "longest_run": "Our DFT code, HSEsol relaxation (36 atoms, 16 k-points, spin-polarised, 8 steps): 98 min on 32 vCPUs (Intel Xeon)"}, {"method": "PBE0", "program": "our DFT code", "qualified_as": {"magnetic order": "undecided", "net spin moment": "in its own antiferromagnetic order"}, "values": {"magnetic order": "antiferromagnetic", "net spin moment": 0.0, "spin moment of Os": 1.0}, "vCPU_hours": 93, "longest_run": "Our DFT code, PBE0 relaxation (36 atoms, 16 k-points, spin-polarised, 5 steps): 41 min on 32 vCPUs (Intel Xeon)"}, {"method": "r²SCAN0", "program": "our DFT code", "qualified_as": {"magnetic order": "undecided", "net spin moment": "in its own antiferromagnetic order"}, "values": {"magnetic order": "antiferromagnetic", "net spin moment": 0.0, "spin moment of Os": 1.07}, "vCPU_hours": 57, "longest_run": "Our DFT code, r²SCAN0 relaxation (36 atoms, 16 k-points, spin-polarised, 5 steps): 32 min on 32 vCPUs (Intel Xeon)"}, {"method": "r²SCANh", "program": "our DFT code", "qualified_as": {"magnetic order": "undecided"}, "values": {"magnetic order": "ferrimagnetic", "net spin moment": 0.09, "spin moment of Os": 0.94}, "vCPU_hours": 62, "longest_run": "Our DFT code, r²SCANh single point (36 atoms, 16 k-points, spin-polarised): 32 min on 32 vCPUs (Intel Xeon)"}]}, "without_a_value": [{"methods": ["OFR2 in VASP"], "why": "Our set-up doesn't run it."}], "notes_on_the_results": {"notes_on_several_methods": [{"methods": ["HSE06", "HSE06+D3", "HSEsol", "r²SCANh"], "note": "Its ground state is ferrimagnetic by opposed spins, unequal in size or number, on sites that are all alike in the starting structure."}]}}